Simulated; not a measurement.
{"formula": "RbNa2PuF6", "space_group": "R3", "property": "magnetic ground state among collinear orders", "method": {"name": "r²SCAN", "program": "dft", "known_error": "On compounds of Ce, Yb and the actinides in our tests, it told rightly whether a magnet has a net moment or is an antiferromagnet in 29 of 41, and gave moments to 30 of 43 that have no magnetic order."}, "notes": ["The moments are spins alone, and a site's is that within a sphere whose radius is about 0.4 of its atom's shortest bond.", "The values with spin–orbit coupling rest on a further run, with no atom moved and the spins started along c. All the others leave it out. A small change in an actinide's spin doesn't show that the coupling matters little.", "A partly filled 5f shell has several states in r²SCAN, and a calculation can end in one that is up to 0.1 eV per atom above the lowest, with another gap and another ranking of the magnetic orders.", "The moments on plutonium are the spins alone, without the orbital moment, which opposes the spin and is usually as large or larger. The real moments on plutonium, and their order, may be quite different, or they may vanish. With five 5f electrons plutonium's real moment is about 1 μB at most, and with six it is zero, so a larger spin here doesn't mean a larger real moment.", "r²SCAN puts the filled 5f levels of plutonium too high and the empty ones too low, so the real gap may be much wider than r²SCAN's, as it was by 1.5 to 2 eV in our tests of three dioxides.", "With spin–orbit coupling a gap in r²SCAN is usually too narrow, so it needn't be nearer the real one than the gap without."], "caution": "Some of these results are doubtful; see the notes after them.", "values": {"magnetic_order": "ferromagnetic", "kind_of_order_is_decided_in_this_method": false, "net_moment_μB_per_formula_unit": 5.0, "magnetisation_T": 0.35, "site_moments_μB": {"Pu": 4.36}, "with_spin_orbit": {"sizes_of_spin_moments_μB": {"Pu": 4.21}, "net_spin_moment_μB_per_formula_unit": 4.86}, "without_it_on_the_same_k_points": {"sizes_of_spin_moments_μB": {"Pu": 4.36}, "net_spin_moment_μB_per_formula_unit": 5.0}, "list_of_orders_from_another_structure_or_filling": [{"order": "spins opposed in 2/3 of the Pu–Pu pairs at 6.02 Å and half at 6.34 Å", "energy_meV_per_magnetic_atom": -47}, {"order": "spins opposed in 2/3 of the Pu–Pu pairs at 6.02 Å and 1/3 at 6.34 Å", "energy_meV_per_magnetic_atom": -47}, {"order": "spins opposed in 2/3 of the Pu–Pu pairs at 6.02 Å and 2/3 at 6.34 Å", "energy_meV_per_magnetic_atom": -47}, {"order": "parallel spins", "energy_meV_per_magnetic_atom": 0}]}, "structure": {"cell": {"a": 6.075, "c": 15.585}, "sites": [["Rb", "3a", 0, 0, 0], ["Na", "3a", 0, 0, 0.2263], ["Na", "3a", 0, 0, 0.7368], ["Pu", "3a", 0, 0, 0.5241], ["F", "9b", 0.0254, 0.3381, 0.8069], ["F", "9b", 0.1204, 0.7542, 0.2946]], "relaxed_in": "r²SCAN", "starting_structure": "a calculated one from the Alexandria database"}, "ground_state": {"method": "r²SCAN", "program": "dft", "energy_above_hull_meV_per_atom": 67}, "notes_on_the_results": {"notes": ["By their coarse meshes of k-points, the list's energies can be several meV off.", "The magnetic order is undecided, since the lowest states are too close to rank with confidence. One of them has opposed spins and no net moment, and the values are for another.", "This is the lowest state found from five collinear starts. The list's distances and energies, per Pu, are from rougher runs with fewer k-points, on the structure to which parallel spins first relaxed. With the two compared states relaxed and with the full k-points, the best other state (spins opposed in 2/3 of the pairs at 6.02 Å and 1/3 at 6.34 Å) lies 0.3 meV per Pu higher. The list leaves out further states, from +0.2 up.", "Parallel spins gain 77 meV per Pu by a distortion that changes the crystal's symmetry, to which an opposed order led, and the comparison allows for that. Much of that gain may come from another filling of the f orbitals, and not from the atoms' moves.", "A distortion to a lower symmetry strains the crystal by up to 0.6% and shifts atoms by up to 0.06 Å, which is averaged out in the structure that is given. Before that averaging, Pu has 6 F at 2.28 to 2.33 Å.", "The list is from before parallel spins gained 77 meV per Pu, so its differences hold much of that gain, and aren't couplings of the spins."]}}